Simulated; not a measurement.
{"formula": "Ca6Pd5Zn", "space_group": "Immm", "property": "Bader charges", "method": {"name": "r²SCAN, with Bader's analysis of the density", "program": "our DFT code", "known_error": "In our tests on over 100 crystals, our DFT code's and VASP's mean charges of an element differed by 0.01 e in the median, and by about 0.3 e at most, in perchlorates, where our DFT code's match a calculation with all the electrons."}, "notes": ["Sites are numbered by element in the order of the structure's list, and are given only where an element's atoms differ by 0.05 e or more.", "A Bader charge is not an oxidation state: in a salt it's usually smaller, and in an alloy it also counts how the atoms share the space.", "Our own script averages the atoms' charges, and gives any maximum of the density on a bond between two like atoms of a non-metal or metalloid to those atoms.", "Electrons between the atoms, as in an electride, count as an atom's unless the density has a maximum there."], "values": {"mean_charges_e": {"Ca": 1.33, "Pd": -1.43, "Zn": -0.82}, "charges_of_unlike_sites_e": {"Pd1": -1.47, "Pd2": -1.4, "Pd3": -1.44}, "mean_basin_volumes_Å3": {"Ca": 13.8, "Pd": 30.8, "Zn": 27.0}}, "structure": {"cell": {"a": 4.974, "b": 7.108, "c": 14.921}, "sites": [["Ca", "4g", 0, 0.2407, 0], ["Ca", "8l", 0, 0.2546, 0.3301], ["Pd", "2b", 0, 0.5, 0.5], ["Pd", "4i", 0, 0, 0.1675], ["Pd", "4j", 0.5, 0, 0.3386], ["Zn", "2c", 0.5, 0.5, 0]], "relaxed_in": "r²SCAN", "starting_structure": "a calculated one from the Alexandria database"}, "ground_state": {"method": "r²SCAN", "program": "our DFT code", "energy_above_hull_meV_per_atom": 73, "magnetic_order": "none"}, "run_times": {"this_property": ["Our DFT code, r²SCAN single point with Bader charges (12 atoms, 320 k-points): 24 s on 4 vCPUs (AMD EPYC)."]}}